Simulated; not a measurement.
{"formula": "Y2CuO4", "space_group": "Cmce", "property": "altermagnetism and spin splitting", "method": {"name": "r²SCAN", "program": "dft", "known_error": "Its classing of a given order agreed with a second analysis for all 137 antiferromagnets in our tests, and r²SCAN overstated the largest splitting by 40% in the one metal that we set against photoemission (Yang et al., arXiv:2405.12575)."}, "notes": ["In the calculated order, spins are opposed in all of the Cu–Cu pairs at 3.86 Å and in none at 5.45 Å. The real crystal's pattern can be another.", "A mean splitting is over a k-mesh with points where symmetry allows no splitting, which in our tests made it typically 5% too low, and can hide most of a small one.", "The remaining notes are on the crystal's structure and ground state.", "r²SCAN can choose the wrong magnetic order, or give one to a crystal that really has none."], "caution": "The crystal's structure or ground state is in some doubt; see the notes after the results.", "values": {"is_altermagnet": true, "largest_spin_moment_within_a_sphere_μB": 0.5, "wave_type": "d", "mean_splitting_in_the_top_1_eV_of_filled_states_eV": 0.008, "mean_splitting_in_the_bottom_1_eV_of_empty_states_eV": 0.002, "largest_splitting_in_those_filled_states_eV": 0.072, "is_clearly_below_other_sorts_of_order": false, "best_other_order_less_best_altermagnet_meV_per_magnetic_atom": 0.0}, "structure": {"cell": {"a": 11.766, "b": 5.454, "c": 5.451}, "sites": [["Y", "8d", 0.3467, 0, 0], ["Cu", "4a", 0, 0, 0], ["O", "8e", 0.25, 0.2416, 0.25], ["O", "8f", 0, 0.2058, 0.7064]], "relaxed_in": "r²SCAN", "starting_structure": "a calculated one from the Materials Project"}, "ground_state": {"method": "r²SCAN", "program": "dft", "energy_above_hull_meV_per_atom": 19, "magnetic_order": "antiferromagnetic"}, "notes_on_the_results": {"notes": ["It is an altermagnet, of d-wave type. No translation or inversion takes one spin's atoms to the other's, but a twofold rotation does. So the two spins' bands are split, with a sign that changes across two surfaces through Γ. Of the orders that were searched, the best that isn't an altermagnet lies within 1 meV per Cu of it, which is too close to rank. That compares the best order of each sort on the structure and k-points of the search's rougher runs, and so leaves out what each gains by relaxing. Some planes of its magnetic atoms lie 5.9 Å apart, and with the spins reversed in every other period across those it would be no altermagnet. With no atom moved, that order lies within 1 meV per Cu of it, which is too close to rank. The energy that is given for the best other order counts that one too.", "The splittings leave out spin–orbit coupling, and are between each band and the same band of the other spin at its k-point. The largest splitting found in the top 1 eV of the filled states is 0.072 eV, between −1.06 and −0.98 eV from the valence top, at a point near k = (0.83, 0.4, 0.1). Bands are paired in order of energy, which understates a splitting where they cross. Here k is in the reciprocal axes of the conventional cell.", "The remaining notes are on the crystal's structure and ground state.", "An estimate puts this formula's other structure higher. It rests on a stored DFT result in the DFT code's r²SCAN+rVV10, shifted by a fit to the scale of the DFT code's r²SCAN. Only the shift depends on a structure that a learned potential relaxed.", "Without a U, the gap in r²SCAN of a compound with moments on an open d shell can be several times too narrow."]}, "run_times": {"this_property": ["r²SCAN single point, 2 runs (spin-polarised): 18 s (28 atoms, 60 k-points) and 19 s (14 atoms, 120 k-points) on 16 vCPUs (Intel Xeon)."]}}